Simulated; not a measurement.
{"formula": "K2Zn(CN)4", "space_group": "Fd-3m", "property": "the elastic constants, and the bulk, shear and Young's moduli", "method": {"name": "small strains, starting from the crystal as relaxed in SCAN", "program": "VASP 6.6.1", "run_in": "SCAN", "as_run": ["VASP strained the relaxed crystal, in SCAN."], "in_general": "The cell is strained slightly along each independent direction, its atoms are relaxed, and the elastic constants are read from the stresses, in the ground state's own method and magnetic order. The moduli are Hill's means for a dense polycrystal at 0 K. They say how a perfect crystal gives at first, and nothing of when it yields or breaks. Our DFT code, VASP or ABINIT gives the forces and stresses, and our own scripts fit the constants to them. Outside our DFT code they also relax the atoms, and they correct VASP's stress for its cutoff."}, "notes": ["VASP strained the relaxed crystal, in SCAN."], "structure": {"origin_choice": 2, "cell": {"a": 12.448}, "sites": [["K", "16c", 0, 0, 0], ["Zn", "8b", 0.375, 0.375, 0.375], ["C", "32e", 0.2828, 0.2828, 0.2828], ["N", "32e", 0.229, 0.229, 0.229]], "relaxed_in": "SCAN", "starting_structure": "a calculated one from the Materials Project"}, "values": {"bulk_modulus_in_GPa": 20, "shear_modulus_in_GPa": 4, "Young's_modulus_in_GPa": 12}, "notes_on_the_results": {"notes": ["Elastic constants in GPa (atoms relaxed under strains of about 1%): C₁₁ = 27.7, C₁₂ = 15.7, C₄₄ = 3.5.", "A polycrystal, by Hill's mean: bulk modulus 19.7 GPa, shear modulus 4.3 GPa, Young's modulus 12.1 GPa, Poisson's ratio 0.40."]}, "run_times": {"this_calculation": ["The learned potential PET-OMat, finite-difference Hessian to precondition DFT's relaxation, 3 runs (22 atoms): 9 to 14 s each on 4 vCPUs (AMD EPYC), summing to 36 s.", "VASP, SCAN relaxation in a fixed cell for the elastic constants, 3 runs (22 atoms, 4×4×4 k-mesh): from 7.5 min (2 steps) to 40 min (10 steps) on 16 vCPUs, summing to 81 min.", "Together these used 22 vCPU-hours."]}}